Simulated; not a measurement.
{"formula": "KV5S8", "space_group": "Cm", "property": "orbital make-up of the electronic states", "method": {"name": "r²SCAN, with Löwdin's projections of the states", "program": "our DFT code", "known_error": "In our tests on 61 crystals, our DFT code and VASP agreed within 0.05 eV on a centre and 1 point on a share nine times in ten, but another choice of orbitals often changes a share by 10 to 60% of itself, and typically moves a centre by 0.1 eV, or by 0.3 for an early metal's d and 0.7 for a metal's p."}, "notes": ["Our DFT code projects the states on free atoms' orbitals, made orthogonal by Löwdin's method, and our own script averages over energy, so counts and shares are approximate.", "A shell's centre is the mean energy of the middle 80% of its filled states, over all its element's atoms, and its marks are the means around their 10% and 90% points. Its count includes its share of the bonds, so a formally empty shell has one too.", "Energies are from the valence-band top, and states are counted down to −17 eV. A shell may have gaps between its marks, so its centre is a mean and needn't be a level. Weight in a distant band can pull a mark far out, and the centre too.", "The shares of the highest filled and the lowest empty state are means over any states that are degenerate with them. Those within 0.3 eV can differ, since a flatter band nearby can outweigh that state.", "The rest of the states lies in shells that aren't named, such as most elements' outer s, or in no orbital, as between the atoms. Most metals' empty p shells aren't projected on, so their neighbours' counts and shares take in part of that weight.", "The remaining notes are on the crystal's structure and ground state.", "r²SCAN can choose the wrong magnetic order, or give one to a crystal that really has none."], "caution": "The crystal's structure or ground state is in some doubt; see the notes after the results.", "values": {"filled_shells": {"K 3p": {"electrons_per_atom": 6.0, "centre_eV": -14.32, "lower_mark_eV": -14.6, "upper_mark_eV": -13.9}, "V 3d": {"electrons_per_atom": 3.7, "centre_eV": -2.22, "lower_mark_eV": -5.9, "upper_mark_eV": -0.4}, "S 3p": {"electrons_per_atom": 4.7, "centre_eV": -3.61, "lower_mark_eV": -5.5, "upper_mark_eV": -1.7}}, "shares_within_0.3_eV_of_the_valence_band_top_percent": {"V 3d": 72, "S 3p": 25, "the rest": 3}, "shares_within_0.3_eV_of_the_conduction_band_bottom_percent": {"V 3d": 81, "S 3p": 16, "the rest": 3}, "shares_of_the_highest_filled_state_percent": {"V 3d": 68, "S 3p": 30, "the rest": 2}, "shares_of_the_lowest_empty_state_percent": {"V 3d": 74, "S 3p": 18, "the rest": 8}, "other_spins_edge_below_the_valence_band_top_eV": 0.1, "other_spins_edge_above_the_conduction_band_bottom_eV": 0.23, "top_and_bottom_have_opposite_spins": true}, "structure": {"cell": {"a": 17.658, "b": 3.504, "c": 8.584, "beta": 105.26}, "sites": [["K", "2a", 0, 0, 0], ["V", "2a", 0.1521, 0, 0.4851], ["V", "2a", 0.2143, 0, 0.8561], ["V", "2a", 0.5082, 0, 0.4981], ["V", "2a", 0.792, 0, 0.1544], ["V", "2a", 0.8456, 0, 0.5263], ["S", "2a", 0.0771, 0, 0.6681], ["S", "2a", 0.2616, 0, 0.3439], ["S", "2a", 0.3403, 0, 0.0163], ["S", "2a", 0.4187, 0, 0.6813], ["S", "2a", 0.5866, 0, 0.3161], ["S", "2a", 0.6655, 0, 0.993], ["S", "2a", 0.7388, 0, 0.6634], ["S", "2a", 0.9266, 0, 0.3447]], "relaxed_in": "r²SCAN", "starting_structure": "a calculated one from the Materials Project"}, "ground_state": {"method": "r²SCAN", "program": "our DFT code", "energy_above_hull_meV_per_atom": 0, "magnetic_order": "ferrimagnetic"}, "notes_on_the_results": {"notes": ["The highest energy at which K 3p holds most of the states is −14.09 eV, with no empty range between that and the next filled states.", "The remaining notes are on the crystal's structure and ground state.", "The crystal's relaxation began in space group C2/m with 14 atoms in the primitive cell, and didn't keep that symmetry.", "Against the structure on which the magnetic orders were first compared, the lowest one's relaxation shifts atoms by up to 0.13 Å.", "Calculated moments can open a gap as narrow as this crystal's in one that is really a metal, as r²SCAN's do in TaSe₂, though a real gap may also be wider."]}, "run_times": {"this_property": ["Our DFT code, r²SCAN single point with density of states (14 atoms, 324 k-points, 1,792-point k-mesh for the density of states, spin-polarised): 5.5 min on 16 vCPUs (AMD EPYC)."]}}